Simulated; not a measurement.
{"formula": "Ag2BeSiS4", "space_group": "I-4", "property": "large polarons", "method": {"name": "r²SCAN, by Fröhlich's model and Feynman's solution of it, from the band masses, the Born charges and the vibrations at Γ", "program": "dft", "known_error": "In our tests on six simple semiconductors and halides, the electrons' coupling lay within 20% of the value that follows from measurements in five (listed by Devreese, arXiv:cond-mat/0004497) and was half of it in CuCl (whose measured phonon we took from memory), and holes, edges of d or f bands and compounds of Pb, Bi or Po weren't tested."}, "notes": ["Masses are in electron masses, at the polar phonons' energy from each band edge, and α is the Fröhlich coupling. The model leaves out short-range forces, which can trap a carrier whatever its α.", "Here k is in the reciprocal vectors of the cell that is given.", "The remaining notes are on the crystal's structure and ground state.", "r²SCAN puts Cu's and Ag's filled d levels too high, so such a compound's gap is typically 0.6 to 1.1 eV too narrow, and can close."], "values": {"electron_frohlich_coupling": 0.493, "electron_polaron_binding_meV": 22, "electron_polaron_mass_m_e": 0.29, "hole_frohlich_coupling": 0.971, "hole_polaron_binding_meV": 44, "hole_polaron_mass_m_e": 1.2, "mean_longitudinal_polar_phonon_meV": 45}, "structure": {"cell": {"a": 5.63, "c": 9.645}, "sites": [["Ag", "2a", 0, 0, 0], ["Ag", "2c", 0, 0.5, 0.25], ["Be", "2b", 0, 0, 0.5], ["Si", "2d", 0, 0.5, 0.75], ["S", "8g", 0.1858, 0.25, 0.6232]], "relaxed_in": "r²SCAN", "starting_structure": "a calculated one from the Alexandria database"}, "ground_state": {"method": "r²SCAN", "program": "dft", "energy_above_hull_meV_per_atom": 0, "magnetic_order": "none"}, "notes_on_the_results": {"notes": ["ε∞ is 5.86 and ε₀ is 8.41, and 1/ε∞ − 1/ε₀, as a mean over directions, is 0.0519. The longitudinal polar modes that screen most lie between 16 and 71 meV. One mean stands for them only roughly.", "Electrons, at Γ: the conductivity mass is 0.26, and α uses ⟨√m⟩² = 0.26. Summed over the polar modes, α is 0.49, and with a mean phonon of 45 meV the length √(ħ/2mω) is 17.9 Å. The polaron is bound by 22.2 meV, and its mass is 0.29.", "Holes, at a point near k = (0.62, 0.03, 0): the conductivity mass is 1.0, and α uses ⟨√m⟩² = 1.0. Summed over the polar modes, α is 0.97, and with a mean phonon of 45 meV the length √(ħ/2mω) is 9.1 Å. The polaron is bound by 44.1 meV, and its mass is 1.2."]}, "run_times": {"this_property": ["r²SCAN DFPT Γ-point phonons, permittivity and Born charges with their ground state (8 atoms, 5×5×5 k-mesh, 6×6×6 k-mesh for the field's response in a reduced basis): 98 s on 16 vCPUs (AMD EPYC).", "r²SCAN single point with band energies, 2 runs (8 atoms, 4×4×4 k-mesh): 5 s (bands at 1 k-point) and 10 s (bands at 49 k-points) on 4 vCPUs (AMD EPYC).", "r²SCAN single point with band energies (8 atoms, 4×4×4 k-mesh, bands at 197 k-points): 5 s on 16 vCPUs (AMD EPYC).", "Together these used 28 vCPU-minutes."]}}